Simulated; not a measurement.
{"formula": "CsIrWO6", "space_group": "Imma", "property": "electric field gradients and quadrupole couplings", "method": {"name": "r²SCAN", "program": "dft", "known_error": "These runs use the DFT code's usual PAW data, as the ground state did."}, "notes": ["The gradients are for atoms at rest. Vzz is the tensor's principal value of largest size. A coupling is the size of eQVzz/h, for the isotope's tabulated quadrupole moment Q (Stone, IAEA, INDC(NDS)-0833, 2021). A site's number counts its element's sites in the structure's order.", "Spin–orbit coupling is left out, which can move the gradients at and beside Ir and W. In our tests it moved some heavy elements' by next to nothing, and Bi's in Bi₂Se₃ by over half.", "We haven't compared a gradient at W with measurement, so the known error doesn't cover it.", "The gradients are those of the magnetic state, whose order, uneven filling of the orbitals or slight distortion can give a site a gradient or an asymmetry that the structure's symmetry forbids. Where it makes a site's atoms differ, the largest is given. An NQR line leaves out the hyperfine field of that order, which would split it.", "The gradient at Ir depends on how its open d shell is filled, which spin–orbit coupling, left out here, can change. In our tests on four salts of Fe with nearly degenerate d orbitals, the splittings were mostly 1.6 to 3 times too large.", "The remaining notes are on the crystal's structure and ground state.", "Without a U, r²SCAN can turn an insulating oxide or halide with moments into a metal.", "The magnetic orders were compared without spin–orbit coupling, which is strong on Ir, and can change which is lowest.", "r²SCAN can give a metal moments that are too large, or that the real one lacks, and can choose the wrong order."], "caution": "Some of these results are doubtful; see the notes after them.", "structure": {"cell": {"a": 7.124, "b": 7.305, "c": 10.282}, "sites": [["Cs", "4e", 0, 0.25, 0.6236], ["Ir", "4c", 0.25, 0.25, 0.25], ["W", "4a", 0, 0, 0], ["O", "4e", 0, 0.25, 0.3196], ["O", "4e", 0, 0.25, 0.9381], ["O", "16j", 0.1891, 0.0622, 0.1218]], "relaxed_in": "r²SCAN", "starting_structure": "a calculated one from the Alexandria database"}, "values": {"sites": {"Cs": {"Vzz_1e21_V_per_m2": -0.55, "asymmetry": 0.74, "isotope": "133Cs", "quadrupole_coupling_size_MHz": 0.045, "highest_NQR_line_MHz": 0.009}, "Ir": {"Vzz_1e21_V_per_m2": -32.0, "asymmetry": 0.47, "Vzz_axis": "at 50° to its shortest bond (to O)", "isotope": "191Ir", "quadrupole_coupling_size_MHz": 631, "highest_NQR_line_MHz": 327}, "W": {"Vzz_1e21_V_per_m2": 14.4, "asymmetry": 0.98}, "O1": {"Vzz_1e21_V_per_m2": 7.93, "asymmetry": 0.84, "isotope": "17O", "quadrupole_coupling_size_MHz": 4.91, "highest_NQR_line_MHz": 1.33}, "O2": {"Vzz_1e21_V_per_m2": 3.12, "asymmetry": 0.23, "isotope": "17O", "quadrupole_coupling_size_MHz": 1.93, "highest_NQR_line_MHz": 0.573}, "O3": {"Vzz_1e21_V_per_m2": 7.86, "asymmetry": 0.48, "isotope": "17O", "quadrupole_coupling_size_MHz": 4.86, "highest_NQR_line_MHz": 1.4}}}, "ground_state": {"method": "r²SCAN", "program": "dft", "energy_above_hull_meV_per_atom": 38, "magnetic_order": "antiferromagnetic"}, "notes_on_the_results": {"notes": ["By Löwdin's projections in the DFT code, Ir's d orbitals hold 6.71 electrons, and dxy + dx²−y² − (dxz + dyz)/2 − dz² is −0.36, with z along the axis of Vzz. These counts move charge from anions to cations, so they compare only between sites with like neighbours, and to about 0.03 electron. A positive imbalance makes Vzz more positive, but uneven p orbitals, which aren't counted, often outweigh it.", "The gradient at Ir is less sure than the known error says.", "At Cs, W, O1, O2 and O3, a coarser mesh of k-points may change the gradient by up to a quarter, or by 0.04 × 10²¹ V/m² where it is small.", "Where the asymmetry is near 1, Vzz's sign and axis say little.", "The remaining notes are on the crystal's structure and ground state.", "We don't give the band gap with spin–orbit coupling, which is in doubt."]}, "run_times": {"this_property": ["r²SCAN single point with electric field gradients (18 atoms, 9×9×9 k-mesh, spin-polarised): 62 s on 16 vCPUs (Intel Xeon).", "r²SCAN single point with electric field gradients on a coarser k-mesh as a check (18 atoms, 7×7×7 k-mesh, spin-polarised): 6.9 min on 4 vCPUs (Intel Xeon).", "r²SCAN single point (18 atoms, 7×7×7 k-mesh, spin-polarised): 2.2 min on 16 vCPUs (Intel Xeon).", "Together these used 79 vCPU-minutes."]}}